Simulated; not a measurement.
{"formula": "YAg2Si2", "space_group": "I4/mmm", "property": "surface energy and work function", "of": {"face": "(0 0 1)", "terminations": ["2 Ag, with Si at 1.54 Å beneath it as cut", "Si, with Y at 1.14 Å beneath it as cut"]}, "method": {"name": "r²SCAN on a slab", "program": "dft", "known_error": "In our r²SCAN tests, work functions were 0.2 eV too low on average and up to 0.7 (37 faces of 16 crystals), and five elements' mean surface energies within 21% of measurement; compounds' are untested."}, "notes": ["The surface stress is rough: in our test on one face of a metal, it went from 0.8 to 1.9 N/m with the mesh and the thickness.", "The cut breaks 23.4 Ag–Si (2.58 Å) and 23.4 Y–Ag (3.39 Å) bonds per nm², for the two new faces together.", "The slab's two sides differ, so its energy and stress are their means, and any pair of numbers is in the order of the terminations.", "The slab is bare and stoichiometric. A learned potential (PET-OMat) chose its cut and starting positions, from which r²SCAN relaxed it, with its middle held. A reconstruction may have been missed, and no other thickness was tried."], "values": {"mean_surface_energy_J_per_m2": 1.31, "work_function_eV": [4.27, 4.9], "mean_tensile_surface_stress_averaged_over_directions_N_per_m": 1.6, "outer_atoms_move_out_from_slab_middle_A": [{"Ag": -0.12}, {"Si": 0.04}]}, "structure": {"cell": {"a": 4.137, "c": 10.733}, "sites": [["Y", "2a", 0, 0, 0], ["Ag", "4d", 0, 0.5, 0.25], ["Si", "4e", 0, 0, 0.3937]], "relaxed_in": "r²SCAN", "starting_structure": "a calculated one from the Materials Cloud three-dimensional crystals database, as copied in the data set Massive Atomic Diversity", "slab": {"atoms": 15, "thickness_A": 16.1, "surface_cell": {"a": 4.14, "b": 4.14, "gamma": 90.0}}}, "ground_state": {"method": "r²SCAN", "program": "dft", "energy_above_hull_meV_per_atom": 0, "magnetic_order": "none"}, "notes_on_the_results": {"notes": ["Another cut of this face gives 1.26 J/m²."]}, "run_times": {"this_property": ["The learned potential PET-OMat, first guess at the structure, which DFT may not use (5 atoms): 9 s on 4 vCPUs (AMD EPYC).", "The learned potential PET-OMat, screening and relaxations of candidate slabs, 3 runs (at most 112 atoms): from 33 s (1 face) to 91 s (12 faces) on 16 vCPUs, summing to 2.6 min.", "r²SCAN relaxation in a fixed cell, 5 runs (cell with vacuum): from 13 s (15 atoms, 81 k-points, 6 steps) to 63 s (40 atoms, 30 k-points, 5 steps) on 16 vCPUs (AMD EPYC), summing to 3.6 min.", "r²SCAN single point, 6 runs: from 16 s (10 atoms, 1,300 k-points) to 66 s (40 atoms, 63 k-points, cell with vacuum) on 16 vCPUs (AMD EPYC), summing to 4.2 min.", "r²SCAN single point, 4 runs: from 40 s (5 atoms, 2,548 k-points) to 56 s (5 atoms, 2,340 k-points) on 4 vCPUs (AMD EPYC), summing to 3.1 min.", "Together these used 3.0 vCPU-hours.", "These runs were for 5 cuts of its faces together."]}}